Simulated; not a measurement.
{"formula": "Zr2CoCuGe2", "space_group": "P3m1", "property": "band gap", "method": {"name": "HSE06, without phonons or spin–orbit coupling", "program": "dft", "known_error": "In our tests HSE06 closed several narrow gaps, of up to 0.3 eV, and an optical one of 0.75 eV. A zero can also be false where the real crystal has a lower symmetry."}, "notes": ["The remaining notes are on the crystal's structure and ground state.", "r²SCAN puts the magnetic metals Cr, Fe and Co too low in energy beside many of their compounds, so one that has been made can seem unstable, most of all where that element is among its competing phases."], "caution": "The crystal's structure or ground state is in some doubt; see the notes after the results.", "values": {"band_gap_eV": 0.0}, "structure": {"cell": {"a": 4.109, "c": 6.583}, "sites": [["Zr", "1a", 0, 0, 0], ["Zr", "1a", 0, 0, 0.4824], ["Co", "1b", "1/3", "2/3", 0.155], ["Cu", "1c", "2/3", "1/3", 0.6763], ["Ge", "1b", "1/3", "2/3", 0.7625], ["Ge", "1c", "2/3", "1/3", 0.25]], "relaxed_in": "r²SCAN", "starting_structure": "a calculated one, made by putting other elements into a structure from the Materials Project or the Crystallography Open Database and relaxing it with the learned potential PET-OMat"}, "ground_state": {"method": "r²SCAN", "program": "dft", "energy_above_hull_meV_per_atom": 14, "band_gap_eV": 0.0, "magnetic_order": "none"}, "notes_on_the_results": {"notes": ["The bands touch, cross or nearly do, so any gap is under 0.05 eV.", "The band edges aren't followed once the gap has closed, so how far the bands overlap or have crossed is unknown.", "The remaining notes are on the crystal's structure and ground state.", "The ground state's bands, in r²SCAN, touch or overlap only slightly, and that functional can close a real gap."]}, "run_times": {"this_property": ["HSE06 single point with band energies (6 atoms, 196 k-points, bands at 7 k-points): 33 s on 16 vCPUs (AMD EPYC)."]}}